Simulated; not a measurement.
{"formula": "KIr2F11", "space_group": "I4/mcm", "property": "Bader charges", "method": {"name": "r²SCAN, with Bader's analysis of the density", "program": "our DFT code", "known_error": "In our tests on over 100 crystals, our DFT code's and VASP's mean charges of an element differed by 0.01 e in the median, and by about 0.3 e at most, in perchlorates, where our DFT code's match a calculation with all the electrons."}, "notes": ["Sites are numbered by element in the order of the structure's list, and are given only where an element's atoms differ by 0.05 e or more.", "A Bader charge is not an oxidation state: in a salt it's usually smaller, and in an alloy it also counts how the atoms share the space.", "Our own script averages the atoms' charges, and gives any maximum of the density on a bond between two like atoms of a non-metal or metalloid to those atoms.", "The values leave out spin–orbit coupling.", "The remaining notes are on the crystal's structure and ground state.", "The ground state's two gaps alone don't show whether spin–orbit coupling has inverted the bands.", "With spin–orbit coupling a gap in r²SCAN is usually too narrow, unless the bands are inverted, so it needn't be nearer the real one than the gap without.", "The magnetic orders were compared without spin–orbit coupling, which is strong on Ir, and can change which is lowest.", "r²SCAN can choose the wrong magnetic order, or give one to a crystal that really has none."], "caution": "The crystal's structure or ground state is in some doubt; see the notes after the results.", "values": {"mean_charges_e": {"K": 0.94, "Ir": 2.52, "F": -0.54}, "charges_of_unlike_sites_e": {"F1": -0.58, "F2": -0.49, "F3": -0.55}, "mean_basin_volumes_Å3": {"K": 20.1, "Ir": 11.0, "F": 15.3}}, "structure": {"cell": {"a": 9.303, "c": 11.044}, "sites": [["K", "4a", 0, 0, 0.25], ["Ir", "8h", 0.1508, 0.6508, 0], ["F", "4d", 0, 0.5, 0], ["F", "8h", 0.2914, 0.7914, 0], ["F", "32m", 0.0515, 0.2473, 0.3795]], "relaxed_in": "r²SCAN", "starting_structure": "a calculated one from the Alexandria database"}, "ground_state": {"method": "r²SCAN", "program": "our DFT code", "energy_above_hull_meV_per_atom": 17, "magnetic_order": "antiferromagnetic", "kind_of_order_is_decided_in_this_method": false}, "notes_on_the_results": {"notes": ["The basins leave out 12% of the cell, where the density is under 0.001 electrons per bohr³.", "The remaining notes are on the crystal's structure and ground state.", "The crystal's relaxation began in space group Ibam with 28 atoms in the primitive cell, and ended within 0.03 Å of the higher symmetry of space group I4/mcm.", "The magnetic order is undecided, since the lowest states are too close to rank with confidence.", "The gap depends on the order: in r²SCAN and on the same k-points, another state, with a net moment of 4.0 μB per formula unit, has a gap that is 0.17 eV narrower.", "Without a U, the gap in r²SCAN of a compound with moments on an open d shell can be several times too narrow.", "By the formula's charges, its Ir has four 5d electrons, and in an octahedron spin–orbit coupling usually leaves such an ion with no moment (J = 0). So the real crystal may well have no moments on Ir, and no order of them. In our tests K₂OsBr₆ and Ba₂YIrO₆ kept their moments even with the coupling, though both are really non-magnetic (Warzanowski et al., doi:10.1103/PhysRevB.108.125120, 2023; and Hammerath et al., arXiv:1707.06027, 2017)."]}, "run_times": {"this_property": ["Our DFT code, r²SCAN single point with Bader charges (28 atoms, 96 k-points, spin-polarised): 28 s on 16 vCPUs (AMD EPYC)."]}}